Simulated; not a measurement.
{"formula": "RbCu2Br2Cl", "space_group": "Cmcm", "property": "Bader charges", "method": {"name": "r²SCAN+rVV10, with Bader's analysis of the density", "program": "our DFT code", "known_error": "In our tests on over 100 crystals, our DFT code's and VASP's mean charges of an element differed by 0.01 e in the median, and by about 0.3 e at most, in perchlorates, where our DFT code's match a calculation with all the electrons."}, "notes": ["A Bader charge is not an oxidation state: in a salt it's usually smaller, and in an alloy it also counts how the atoms share the space.", "Our own script averages the atoms' charges, and gives any maximum of the density on a bond between two like atoms of a non-metal or metalloid to those atoms.", "The remaining notes are on the crystal's structure and ground state.", "r²SCAN binds monovalent Cu in halides too weakly against divalent Cu and the metal, by 0.3 to 0.5 eV for each Cu atom in our tests against measurement. So it makes the real CuCl, CuBr and CuI unstable, and halides with less Cu too stable.", "r²SCAN+rVV10 puts Cu's and Ag's filled d levels too high, so such a compound's gap is typically 1 to 2 eV too narrow, and can close."], "structure": {"cell": {"a": 9.926, "b": 12.252, "c": 5.146}, "sites": [["Rb", "4c", 0, 0.2054, 0.25], ["Cu", "8e", 0.3339, 0, 0], ["Br", "8g", 0.2102, 0.8679, 0.25], ["Cl", "4c", 0, 0.6039, 0.25]], "relaxed_in": "r²SCAN+rVV10", "starting_structure": "a calculated one from the Alexandria database"}, "values": {"mean_charges_e": {"Rb": 0.86, "Cu": 0.52, "Br": -0.62, "Cl": -0.67}, "mean_basin_volumes_Å3": {"Rb": 27.8, "Cu": 14.2, "Br": 36.3, "Cl": 25.6}}, "ground_state": {"method": "r²SCAN+rVV10", "program": "our DFT code", "energy_above_hull_meV_per_atom": 28, "magnetic_order": "none"}, "run_times": {"this_property": ["Our DFT code, r²SCAN+rVV10 single point with Bader charges (12 atoms, 120 k-points): 52 s on 4 vCPUs (Intel Xeon)."]}}